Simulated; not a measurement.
{"capacitor": "A film of polar (Pca2₁) ZrO₂ (111), 6 cation planes thick, at the polar bulk's lattice, between Ru(0001) electrodes, with 1 O removed for each outermost cation at the top face", "model": "It's a periodic stack at 0 K, which starts as one domain with abrupt, coherent interfaces, though the search may move their outermost anions. One slab of the electrode joins the film's top to the next image's bottom, which shorts the capacitor. The cell's area is 45.7 Å², each plane has 4 of the film's cations, and the electrodes are strained onto it. Unless a change is named, the film starts stoichiometric, with each face ending in a whole plane of O, one for each outermost cation. Its polar axis is at about 55° to its normal. Polarisation is counted from the cubic fluorite's, with every O kept between its two planes of cations.", "method": "Plane-wave PAW DFT in VASP 6.6.1 at 520 eV, with 4 irreducible k-points, Gaussian smearing of 0.15 eV and no spin. For each face the learned potential PET-MAD proposed structures, from a basin-hopping search of the registry and the outermost atoms' places, at one orientation of the electrode. Where it found several low ones, they were ranked by three DFT steps each, in a film of 4 cation planes whose middle was held as in the bulk. The whole stack's atoms and its third cell vector were then relaxed in r²SCAN+rVV10, with PET-MAD proposing the steps. Every other method is a single point on that structure. A barrier is the distance from the Fermi level to the film's band edge, extrapolated to its outermost cations along the straight line of the electrostatic potential at its middle's atoms, whose slope is the field. In a polar (001) fluorite that line is fitted with a tail from each face, which falls to 31% a plane, so its field is the one that the middle would have without the faces' distortions. r²SCAN+rVV10's edges are those of a crystal that repeats the film's middle, on a Γ-centred mesh and without spin–orbit coupling. Each other method's edges are those, moved by its difference from r²SCAN+rVV10 in the bulk. r²SCAN+rVV10, PBEsol, LDA and RPBE, whose gaps are too small, are each self-consistent in the whole stack, as is TASK, whose gap is wider. The values with HSE06's edges keep r²SCAN+rVV10's potential and Fermi level in the stack. The polarisation is the Berry phase of the crystal that repeats the middle, and the displacement field adds the electrons' response to the film's field, by PBEsol's optical permittivity. A layer's offset is null where it lacks a fifth or more of the bulk's anions. A contact is a pair within 1.2 times the sum of its covalent radii, and isn't a bond where anions lie between two metals.", "known_errors": "These ideal interfaces miss our marks against measured ones, which are rough, oxidised and full of defects. Our 52 barriers with HSE06's edges are a mean of 0.6 eV (28%) off, counting three that we couldn't calculate as wholly wrong, and their changes between electrodes 0.47 eV (94%), with 71% of signs right. In GaN the Fermi level always came out too near the valence band, by up to 1.2 eV. In our own tests, HSE06 in the whole stack differed from its edges alone by a mean of 0.15 eV, and by up to 0.7 (25%). An electrode twice as thick moved two stacks' barriers by up to 0.07 eV (3%), and Quantum ESPRESSO matched VASP's PBEsol barriers to a mean of 0.01 eV (under 1%). The barriers' changes on switching also miss our mark. Eight are a mean of 0.7 eV (130%) from measured ones, which is worse than guessing no change. SrRuO₃'s screening length on BaTiO₃ is 2.1 and 3.4 times two measured ones. An electrode twice as thick moved two stacks' changes by 0.05 eV (14 and 10%). The four built-in voltages that we checked against measurements were a mean of 1.3 V (about 190%) off, and two had the wrong sign. These energies have no measured values to be checked against. Faces of nearly the same energy can have very different barriers, and the search can miss a lower one. Between HfO₂, Hf₀.₅Zr₀.₅O₂ and ZrO₂ on one electrode, beyond the usual shift between those films, 30% of the barriers differed by over 0.25 eV (14% of their mean), and the worst by 2.5 eV, which can reverse the change on switching. So such a difference may come from the face that was found, and not from the film or electrode.", "numerical_checks": {"polarised_upwards": "The relaxation took 7 DFT points, and left a largest force of 0.014 eV/Å. A single point with spin ended with no moment over 0.05 µB. A finer k-mesh moves PBEsol's barriers by up to 0.001 eV (0.0% of its gap), and the voltage across the film from -0.271 to -0.271 V (by 0%).", "polarised_downwards": "The relaxation took 6 DFT points, and left a largest force of 0.013 eV/Å. A single point with spin ended with no moment over 0.05 µB. A finer k-mesh moves PBEsol's barriers by up to 0.011 eV (0.3% of its gap), and the voltage across the film from -0.347 to -0.332 V (by 4%)."}, "the_film's_bulk": {"lattice": "stress-free", "atoms_in_its_cell": 12, "that_cell's_r²SCAN+rVV10_edges_A": [5.269, 5.059, 5.081], "angles_deg": [90.0, 90.0, 90.0], "gaps_eV": {"r²SCAN+rVV10": 4.39, "PBEsol": 3.83, "LDA": 3.79, "RPBE": 3.93, "TASK": 5.1, "HSE06": 5.53}, "the_polar_phase's_r²SCAN+rVV10_polarisation_across_the_film_uC_per_cm2": 31.7, "its_PBEsol_optical_permittivity": 5.53}, "the_electrodes": {"crystal": "hcp Ru", "face": "Ru(0001)", "r²SCAN+rVV10_bulk_a_b_c_A": [2.699, 2.699, 4.255], "principal_strains_to_fit_the_film_percent": [3.1, 0.4], "atomic_planes": 6, "atoms_in_its_first_plane": {"Ru": 7}}, "on_switching": {"about": "Each polarity has its own lowest interfaces, so these include any change in their bonding or registry, which a real electrode may not follow. The effective screening length is ε₀ times the barrier's change over the displacement field's, and is negative where that bonding outweighs the imperfect screening.", "the_bottom_electrode": {"electron_barrier_with_the_polarisation_pointing_away_less_towards_it_eV": {"r²SCAN+rVV10": -0.29, "PBEsol": -0.25, "LDA": -0.25, "RPBE": -0.25, "TASK": -0.31, "the_methods_agree_in_sign": "yes", "PBEsol_on_a_finer_k-mesh": -0.25}, "r²SCAN+rVV10_effective_screening_length_A": -0.04}, "the_top_electrode": {"electron_barrier_with_the_polarisation_pointing_away_less_towards_it_eV": {"r²SCAN+rVV10": 0.22, "PBEsol": 0.18, "LDA": 0.17, "RPBE": 0.19, "TASK": 0.3, "the_methods_agree_in_sign": "yes", "PBEsol_on_a_finer_k-mesh": 0.19}, "r²SCAN+rVV10_effective_screening_length_A": 0.03}, "built-in_voltage_as_the_top's_electron_barrier_less_the_bottom's_interpolated_to_no_displacement_field_V": {"r²SCAN+rVV10": -0.35, "PBEsol": -0.3, "LDA": -0.3, "RPBE": -0.3, "TASK": -0.44, "the_methods_agree_in_sign": "yes"}, "mean_of_the_two_electron_barriers_upwards_less_downwards_eV": {"r²SCAN+rVV10": -0.26, "PBEsol": -0.22, "LDA": -0.21, "RPBE": -0.22, "TASK": -0.31, "the_methods_agree_in_sign": "yes"}, "energy_polarised_upwards_less_downwards_J_per_m2": {"r²SCAN+rVV10": 0.27, "PBEsol": 0.26, "LDA": 0.27, "RPBE": 0.22, "the_methods_agree_in_sign": "yes", "PBEsol_on_a_finer_k-mesh": 0.28}, "r²SCAN+rVV10_voltage_on_the_top_electrode_that_would_make_both_equally_stable_to_first_order_V": -0.42}, "what_the_change_does": {"about": "These are against the same capacitor with no change. The changed face was searched afresh, so they include any change in its reconstruction or registry, which can outweigh a small change's own effect. The O goes to O₂ at 0 K, with no zero-point energy or correction of the molecule's binding.", "without_the_change": "It stays polar, with 112% of the bulk's polarisation across its middle.", "polarised_upwards": {"outcome": "It stays polar, with 84% of the bulk's polarisation across its middle.", "shift_of_the_top's_electron_barrier_eV": {"r²SCAN+rVV10": -0.67, "PBEsol": -0.57, "LDA": -0.57, "RPBE": -0.58, "TASK": -0.81, "the_methods_agree_in_sign": "yes"}, "energy_of_the_change_eV_for_each_atom_removed": {"r²SCAN+rVV10": 4.34, "PBEsol": 4.0, "LDA": 4.47, "RPBE": 3.48, "the_methods_agree_in_sign": "yes", "PBEsol_on_a_finer_k-mesh": 4.0}}, "polarised_downwards": {"outcome": "It stays polar, with 120% of the bulk's polarisation across its middle.", "shift_of_the_top's_electron_barrier_eV": {"r²SCAN+rVV10": -0.22, "PBEsol": -0.2, "LDA": -0.2, "RPBE": -0.19, "TASK": -0.27, "the_methods_agree_in_sign": "yes"}, "energy_of_the_change_eV_for_each_atom_removed": {"r²SCAN+rVV10": 4.15, "PBEsol": 3.81, "LDA": 4.27, "RPBE": 3.33, "the_methods_agree_in_sign": "yes", "PBEsol_on_a_finer_k-mesh": 3.8}}}, "polarised_upwards": {"outcome": "It stays polar, with 84% of the bulk's polarisation across its middle.", "between_the_outermost_cation_planes_A": 14.85, "barriers_at_the_bottom_and_top_eV": {"HSE06's edges on r²SCAN+rVV10's line-up": {"for_electrons": [1.93, 1.6], "for_holes": [3.58, 3.9]}, "r²SCAN+rVV10": {"for_electrons": [1.52, 1.19], "for_holes": [2.85, 3.17]}, "PBEsol": {"for_electrons": [1.28, 1.01], "for_holes": [2.52, 2.79]}, "LDA": {"for_electrons": [1.23, 0.97], "for_holes": [2.52, 2.79]}, "RPBE": {"for_electrons": [1.34, 1.06], "for_holes": [2.56, 2.84]}, "TASK": {"for_electrons": [1.83, 1.4], "for_holes": [3.24, 3.68]}, "PBEsol_on_a_finer_k-mesh": {"for_electrons": [1.28, 1.01], "for_holes": [2.52, 2.79]}}, "upward_field_in_the_film_MV_per_cm": {"r²SCAN+rVV10": -2.2, "PBEsol": -1.8, "LDA": -1.8, "RPBE": -1.9, "TASK": -3.0}, "r²SCAN+rVV10_in_the_middle": {"upward_polarisation_of_its_structure_at_no_field_uC_per_cm2": 26.7, "upward_displacement_field_uC_per_cm2": 25.6, "strain_across_the_film_percent": 0.3}, "r²SCAN+rVV10_cation_planes_from_the_bottom": {"height_A": [0.0, 2.98, 5.95, 8.92, 11.88, 14.85], "cations'_offset_above_their_layer's_anions_A": [0.13, 0.16, 0.15, 0.15, 0.14, null], "that_offset_in_the_bulk_A": [0.17, 0.17, 0.17, 0.17, 0.17, 0.17], "states_at_the_Fermi_level_per_eV_and_cation": [0.1, 0.0058, 0.00041, 0.00085, 0.014, 0.23], "cations'_mean_Bader_charge_e": [2.57, 2.68, 2.68, 2.68, 2.67, 2.03]}, "r²SCAN+rVV10_interfaces": {"bottom": {"outermost_cations_to_the_electrode's_first_plane_A": 2.86, "that_plane's_buckling_A": 0.15, "outermost_non-metals'_heights_beyond_those_cations_A": {"O": [0.7, 0.8, 0.81, 0.95]}, "contacts_from_the_film_to_the_electrode": [{"pair": "O–Ru", "per_nm2": 10.9, "shortest_and_mean_A": [1.98, 2.18]}, {"pair": "Zr–Ru", "per_nm2": 32.8, "shortest_and_mean_A": [2.91, 3.42]}], "Bader_charge_of_the_electrode's_nearer_half_e_per_nm2": 1.13, "outermost_non-metals'_mean_Bader_charges_e": {"O": -1.25}, "search": "Of 192 structures relaxed on PET-MAD, no other was distinct and low enough to try in DFT."}, "top": {"outermost_cations_to_the_electrode's_first_plane_A": 2.31, "that_plane's_buckling_A": 0.21, "contacts_from_the_film_to_the_electrode": [{"pair": "Zr–Ru", "per_nm2": 39.4, "shortest_and_mean_A": [2.56, 3.12]}], "Bader_charge_of_the_electrode's_nearer_half_e_per_nm2": -6.56, "search": "Of 192 structures relaxed on PET-MAD, no other was distinct and low enough to try in DFT."}}, "r²SCAN+rVV10_structure": {"formula": "O44Zr24Ru42", "cell_A": [[-3.504, 6.256, 0.0], [-7.305, 0.0, 0.0], [0.585, 3.476, 30.462]], "only_these_atoms_are_printed": "those from 0.7 Å inside the outermost cations' planes to 3.7 Å outside", "atoms_x_y_z_A": "Ru -5.84 2.95 -2.92; Ru -7.89 4.71 -2.92; Ru -3.82 1.13 -2.89; Ru -6.35 0.36 -2.88; Ru -1.18 1.99 -2.85; Ru -3.29 3.83 -2.80; Ru -5.36 5.60 -2.77; O -7.86 4.48 -0.95; O -1.09 1.62 -0.81; O -5.66 1.06 -0.80; O -3.32 4.20 -0.70; O -5.50 5.35 -0.39; Zr -5.22 3.19 -0.09; Zr -3.54 6.21 -0.08; Zr -7.37 6.24 -0.02; Zr -8.99 3.23 0.20; O -3.57 2.01 0.56; O -5.05 5.42 14.16; Zr -6.80 4.39 14.79; Zr -4.94 1.47 14.80; Zr -3.25 4.41 14.91; Zr -1.13 1.16 14.92; Ru -8.88 4.33 17.05; Ru -4.41 3.42 17.12; Ru -3.64 6.18 17.14; Ru -2.31 1.70 17.16; Ru -6.92 2.57 17.19; Ru -6.35 5.28 17.23; Ru -4.89 0.77 17.26"}}, "polarised_downwards": {"outcome": "It stays polar, with 120% of the bulk's polarisation across its middle.", "between_the_outermost_cation_planes_A": 14.79, "barriers_at_the_bottom_and_top_eV": {"HSE06's edges on r²SCAN+rVV10's line-up": {"for_electrons": [2.22, 1.82], "for_holes": [3.28, 3.68]}, "r²SCAN+rVV10": {"for_electrons": [1.81, 1.41], "for_holes": [2.56, 2.95]}, "PBEsol": {"for_electrons": [1.53, 1.19], "for_holes": [2.26, 2.61]}, "LDA": {"for_electrons": [1.49, 1.14], "for_holes": [2.27, 2.62]}, "RPBE": {"for_electrons": [1.59, 1.25], "for_holes": [2.31, 2.65]}, "TASK": {"for_electrons": [2.15, 1.7], "for_holes": [2.92, 3.38]}, "PBEsol_on_a_finer_k-mesh": {"for_electrons": [1.53, 1.2], "for_holes": [2.27, 2.6]}}, "upward_field_in_the_film_MV_per_cm": {"r²SCAN+rVV10": -2.7, "PBEsol": -2.3, "LDA": -2.4, "RPBE": -2.3, "TASK": -3.1}, "r²SCAN+rVV10_in_the_middle": {"upward_polarisation_of_its_structure_at_no_field_uC_per_cm2": -38.0, "upward_displacement_field_uC_per_cm2": -39.3, "strain_across_the_film_percent": -0.1}, "r²SCAN+rVV10_cation_planes_from_the_bottom": {"height_A": [0.0, 2.94, 5.9, 8.86, 11.82, 14.79], "cations'_offset_above_their_layer's_anions_A": [-0.25, -0.2, -0.2, -0.2, -0.2, null], "that_offset_in_the_bulk_A": [-0.17, -0.17, -0.17, -0.17, -0.17, -0.17], "states_at_the_Fermi_level_per_eV_and_cation": [0.13, 0.0063, 0.00037, 0.00046, 0.0087, 0.2], "nearest_phase_of_each_layer": ["polar downwards, but distorted", "polar downwards", "polar downwards", "polar downwards", "polar downwards", null], "cations'_mean_Bader_charge_e": [2.51, 2.68, 2.68, 2.68, 2.68, 2.13]}, "r²SCAN+rVV10_interfaces": {"bottom": {"outermost_cations_to_the_electrode's_first_plane_A": 2.78, "that_plane's_buckling_A": 0.15, "outermost_non-metals'_heights_beyond_those_cations_A": {"O": [-0.36, 0.65, 0.71, 0.78]}, "contacts_from_the_film_to_the_electrode": [{"pair": "O–Ru", "per_nm2": 6.6, "shortest_and_mean_A": [2.03, 2.08]}, {"pair": "Zr–Ru", "per_nm2": 30.6, "shortest_and_mean_A": [2.95, 3.34]}], "Bader_charge_of_the_electrode's_nearer_half_e_per_nm2": -0.86, "outermost_non-metals'_mean_Bader_charges_e": {"O": -1.27}, "search": "PET-MAD relaxed 192 structures, and DFT tried 4. In J/m² over the chosen one they had 0.01, 0.00, 0.11, 0.26 in r²SCAN+rVV10, roughly, and -0.00, 0.00, 0.07, 0.27 on PET-MAD."}, "top": {"outermost_cations_to_the_electrode's_first_plane_A": 2.39, "that_plane's_buckling_A": 0.14, "contacts_from_the_film_to_the_electrode": [{"pair": "O–Ru", "per_nm2": 2.2, "shortest_and_mean_A": [2.21, 2.21]}, {"pair": "Zr–Ru", "per_nm2": 37.2, "shortest_and_mean_A": [2.56, 3.14]}], "Bader_charge_of_the_electrode's_nearer_half_e_per_nm2": -5.15, "search": "Of 192 structures relaxed on PET-MAD, no other was distinct and low enough to try in DFT."}}, "r²SCAN+rVV10_structure": {"formula": "Zr24O44Ru42", "cell_A": [[-3.504, 6.256, 0.0], [-7.305, 0.0, 0.0], [1.281, -1.288, 30.388]], "only_these_atoms_are_printed": "those from 0.7 Å inside the outermost cations' planes to 3.7 Å outside", "atoms_x_y_z_A": "Ru -8.36 2.15 -2.84; Ru -6.26 0.36 -2.81; Ru -5.66 2.98 -2.79; Ru -3.03 3.89 -2.79; Ru -3.58 1.27 -2.77; Ru -7.80 4.83 -2.74; Ru -4.97 5.82 -2.70; O -5.87 2.82 -0.78; O -7.94 4.50 -0.71; O -4.33 6.12 -0.65; Zr -5.99 4.86 -0.08; Zr -9.84 4.91 -0.05; Zr -7.67 1.93 0.02; Zr -4.14 1.93 0.10; O -2.24 2.67 0.36; O -5.87 0.69 0.56; O -7.45 4.24 14.21; Zr -1.95 3.06 14.71; Zr -5.72 3.11 14.77; Zr -7.15 6.25 14.81; Zr -7.38 0.29 14.87; O -5.41 0.99 14.96; Ru -7.53 2.37 17.11; Ru -5.41 0.63 17.14; Ru -9.58 4.21 17.15; Ru -2.81 1.52 17.18; Ru -6.85 5.05 17.20; Ru -4.35 5.87 17.22; Ru -4.81 3.29 17.26"}}, "run_times": ["r²SCAN+rVV10 relaxation of the film's bulk crystal in VASP (12 atoms): 715 s on 32 vCPUs (AMD EPYC).", "r²SCAN+rVV10, PBEsol, LDA, RPBE, TASK band edges of the film's bulk crystal in VASP (12 atoms): 106 s on 32 vCPUs (AMD EPYC).", "HSE06 band edges of the film's bulk crystal in VASP (12 atoms): 2,530 s on 32 vCPUs (AMD EPYC).", "r²SCAN+rVV10 Berry phases and PBEsol optical permittivity of the film's bulk crystal in VASP (12 atoms): 964 s on 32 vCPUs (AMD EPYC).", "r²SCAN+rVV10 relaxation of an electrode's bulk crystal in VASP (2 atoms): 217 s on 16 vCPUs (AMD EPYC).", "r²SCAN+rVV10 relaxation and single points of a molecule in VASP (2 atoms): 313 s on 16 vCPUs (AMD EPYC).", "search for an interface's structure with the learned potential PET-MAD, 4 runs (74 to 78 atoms): 218 to 442 s each on 32 vCPUs (AMD EPYC, Intel Xeon).", "first relaxation of a capacitor with the learned potential PET-MAD, 7 runs (90 to 114 atoms): 13 to 20 s each on 8 vCPUs (AMD EPYC, Intel Xeon).", "r²SCAN+rVV10 relaxation of a capacitor in VASP, with steps from PET-MAD, 7 runs (90 to 114 atoms): 1,724 to 3,290 s each on 32 vCPUs (AMD EPYC, Intel Xeon).", "r²SCAN+rVV10 single point of a capacitor in VASP, with Bader charges by critic2, 3 runs (110 to 114 atoms): 679 to 1,188 s each on 32 vCPUs (AMD EPYC, Intel Xeon).", "PBEsol, LDA, RPBE single points of a capacitor in VASP, 3 runs (110 to 114 atoms): 919 to 1,164 s each on 32 vCPUs (AMD EPYC, Intel Xeon).", "PBEsol single point of a capacitor in VASP, 3 runs (110 to 114 atoms): 709 to 1,265 s each on 32 vCPUs (AMD EPYC, Intel Xeon).", "r²SCAN+rVV10 single point of a capacitor with spin in VASP, 3 runs (110 to 114 atoms): 1,905 to 3,414 s each on 32 vCPUs (AMD EPYC, Intel Xeon).", "TASK single point of a capacitor in VASP, 3 runs (110 to 114 atoms): 671 to 1,017 s each on 32 vCPUs (AMD EPYC, Intel Xeon).", "r²SCAN+rVV10 band edges and Berry phase of a crystal that repeats the film's middle in VASP, 3 runs (12 atoms): 87 to 120 s each on 32 vCPUs (AMD EPYC, Intel Xeon)."]}